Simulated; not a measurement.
{"formula": "RbCdPuS3", "space_group": "P2_1/m", "property": "relaxed structure and formation energy", "method": {"name": "r²SCAN+rVV10", "program": "dft", "known_error": "On compounds of Pa to Cm in our tests, with or without rVV10, it missed over 50 measured formation enthalpies by 0.07 to 0.08 eV per atom and 147 volumes by 2.2% on average."}, "notes": ["A learned potential took the relaxation's first steps, and DFT finished it. No distortion of lower symmetry was looked for, except any that an order of spins or orbitals brings, so the crystal may be unstable against one.", "The values with spin–orbit coupling rest on a further run, with no atom moved and the spins started along c. All the others leave it out. With Pa to Cm we haven't tested the coupling's effect on the formation energy against measurement, and it can differ much between functionals and between programs.", "The hull is built from a list of measured and predicted phases of these elements, in the same method. Most of those were relaxed by a learned potential and then loosely by DFT, which in a few left the potential's cell as it was.", "In our tests the cohesive energies of Th to Cm missed by up to 1 eV per atom.", "The density takes Pu's mass number as 244.", "A label such as S1 counts that element's sites, in the structure's order.", "Our list of phases has no other structure of this formula, so none was compared.", "A partly filled 5f shell has several states in r²SCAN, and a calculation can end in one that is up to 0.1 eV per atom above the lowest, with another gap and another ranking of the magnetic orders.", "The moments on plutonium are the spins alone, without the orbital moment, which opposes the spin and is usually as large or larger. The real moments on plutonium, and their order, may be quite different, or they may vanish. With five 5f electrons plutonium's real moment is about 1 μB at most, and with six it is zero, so a larger spin here doesn't mean a larger real moment.", "Plutonium has no stable isotope, so this crystal is radioactive.", "r²SCAN+rVV10 can choose the wrong magnetic order, or give one to a crystal that really has none."], "caution": "Some of these results are doubtful; see the notes after them.", "values": {"formation_energy_eV_per_atom": -1.502, "energy_above_hull_meV_per_atom": 62, "cohesive_energy_eV_per_atom": 4.02, "band_gap_eV": 0.59, "gap_is_direct": false, "least_direct_gap_eV": 0.63, "density_g_per_cm3": 5.16, "volume_Å3_per_atom": 28.87, "magnetic_order": "ferromagnetic", "kind_of_order_is_decided_in_this_method": false, "net_moment_μB_per_formula_unit": 5.0, "formation_energy_with_spin_orbit_eV_per_atom": -1.487, "band_gap_with_spin_orbit_eV": 0.57, "dimensions_of_bonding": 3, "is_polar": false, "nearest_neighbours_Å": {"Cd–S": 2.47, "Pu–S": 2.74, "Rb–S": 3.35}, "neighbours": {"Rb": "7 S at 3.35 to 3.63 Å", "Cd": "4 S (1 at 2.47, 2 at 2.56 and 1 at 2.65 Å) and 2 Cd at 3.12 Å [CdS₄ tetrahedron]", "Pu": "6 S at 2.74 to 3.01 Å [PuS₆ octahedron, uneven bonds, angles 83 to 98°]", "S1": "1 Cd at 2.47 Å, 2 Pu at 2.84 Å and 3 Rb (1 at 3.44 and 2 at 3.48 Å)", "S2": "3 Pu (1 at 2.74 and 2 at 2.79 Å) and 2 Rb at 3.35 Å", "S3": "3 Cd (2 at 2.56 and 1 at 2.65 Å), 1 Pu at 3.01 Å and 2 Rb at 3.63 Å"}, "shortest_distances_of_other_pairs_Å": {"Cd–Pu": 3.45, "Rb–Cd": 3.98}, "lowest_mixture_of_other_formulas": [{"formula": "RbPuS2", "space_group": "R-3m", "share_of_atoms": 0.667, "formation_energy_eV_per_atom": -1.953, "structure_is_by_analogy": true}, {"formula": "CdS", "space_group": "P6_3mc", "share_of_atoms": 0.333, "formation_energy_eV_per_atom": -0.786, "structure_is_from": "the Materials Project"}], "energy_above_that_mixture_meV_per_atom": 62}, "structure": {"cell": {"a": 8.76, "b": 4.228, "c": 9.751, "beta": 106.38}, "sites": [["Rb", "2e", 0.2126, 0.25, 0.2377], ["Cd", "2e", 0.0893, 0.25, 0.6116], ["Pu", "2e", 0.6715, 0.25, 0.1383], ["S", "2e", 0.1154, 0.25, 0.8707], ["S", "2e", 0.5324, 0.25, 0.8491], ["S", "2e", 0.7865, 0.25, 0.46]], "relaxed_in": "r²SCAN+rVV10", "before_relaxation": {"source": "a calculated one from the Alexandria database", "space_group": "P2_1/m", "cell": {"a": 8.914, "b": 4.198, "c": 10.051, "beta": 107.61}, "sites": [["Rb", "2e", 0.2119, 0.25, 0.2294], ["Cd", "2e", 0.0886, 0.25, 0.612], ["Pu", "2e", 0.6688, 0.25, 0.1385], ["S", "2e", 0.1216, 0.25, 0.8681], ["S", "2e", 0.5311, 0.25, 0.8584], ["S", "2e", 0.7848, 0.25, 0.4577]]}}, "notes_on_the_results": {"notes": ["Through its 4 S, Cd shares edges with 2 Cd and 2 Pu, and corners with 2 Cd (Cd–S–Cd 111°) and 1 Pu. Through its 6 S, Pu shares edges with 2 Cd and 4 Pu, and a corner with 1 Cd. That count leaves out Rb.", "The formation energy is relative to bcc Rb, hcp Cd, distorted δ-Pu (not its usual form, antiferromagnetic in r²SCAN+rVV10, unlike the real metal) and orthorhombic S₈.", "The magnetic order is undecided, since the lowest states are too close to rank with confidence.", "The band gap is indirect, from the zone-boundary point k = (0, 0, 0.5) to the zone-boundary point k = (0.5, 0.5, −0.5). Both edges of the gap belong to the majority spin. The least direct gap within one spin lies at Γ. r²SCAN puts the filled 5f levels of plutonium too high and the empty ones too low, so the real gap may be much wider than r²SCAN's. Here k is in the reciprocal axes of the conventional cell.", "Spin–orbit coupling changes the gap by at most a third, and on average narrows the direct gaps by under a third of the least one, so the bands are taken not to be inverted by it."]}, "run_times": {"relaxation_and_ground_state": ["The learned potential PET-OMat, first guess at the structure, which DFT may not use (12 atoms): 9 s on 4 vCPUs (Intel Xeon).", "r²SCAN+rVV10 single point, 5 runs (12 atoms, spin-polarised): from 72 s (36 k-points, light settings) to 3.5 min (30 k-points) on 4 vCPUs (Intel Xeon), summing to 8.9 min.", "r²SCAN+rVV10 single point, 14 runs (spin-polarised): from 20 s to 1.9 min (both of those: 24 atoms, 18 k-points, light settings) on 16 vCPUs, summing to 15 min.", "r²SCAN+rVV10 relaxation (12 atoms, 60 k-points, spin-polarised, 9 steps): 4.2 min on 16 vCPUs (Intel Xeon).", "r²SCAN+rVV10 single point with band energies, 3 runs (12 atoms, spin-polarised): from 51 s (36 k-points, bands at 17 k-points) to 3.6 min (120 k-points, bands at 37 k-points) on 16 vCPUs (Intel Xeon), summing to 6.1 min.", "r²SCAN+rVV10+SOC single point with band energies, 2 runs (12 atoms, 36 k-points): 11 min (bands at 17 k-points) and 14 min (with a search for the band edges over many further k-points) on 16 vCPUs (Intel Xeon).", "Together these used 14 vCPU-hours."]}}